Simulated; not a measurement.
{"material": "amorphous Ta₆₀Hf₄₀ oxide", "family": "amorphous high-κ oxides", "design": {"base": "Ta", "second": "Hf", "second_percent": 40, "third": null, "third_percent": 0, "fourth": null, "fourth_percent": 0, "nitrogen": 0}, "nominal_atomic_percent": {"Hf": 12.12, "O": 69.7, "Ta": 18.18}, "method": "One cell of this glass, which learned potentials quenched from the melt and DFT then relaxed. One cell's values scatter about the glass's. Springs kept the hot anions from pairing. So fast a quench leaves more disorder than a real glass has, and the composition may really crystallise or unmix. VASP then calculated the cells in r²SCAN+rVV10 at one k-point, without spin. A cell counts as relaxed if no force is over 0.15 eV/Å. A learned potential proposes how the ions follow a strain or a field, and directions in which it slides are pinned. That can leave one cell's modulus a fifth too high. The moduli are Voigt's averages, an upper bound. Neighbours are counted within 1.32 times the cation's usual distance to its three nearest anions, and their means are over the cations. The mean bond length averages each kind of bond's median. The formation energy is from the elements' crystals and molecules, whose runs had their own cutoff and k-meshes, with no correction. The electrons' responses are plain r²SCAN's. The spectrum is of independent electrons on a finer mesh, with the empty bands raised by HSE06's shift. Tauc's line is fitted where α is 30,000 to 200,000 per cm, and no gap is given where it ends well below the cells' lowest transitions. The index is at 633 nm, from ε∞ in a finite field, with that spectrum's dispersion.", "check_against_measurements": {"summary": "Against measurements on dense films and bulk glasses of oxides and oxynitrides, this method's mean error, and its root-mean-square error in a change, were: density 1% low and 5% (45 cases); Young's modulus 18% low and 21% (29 cases); index 1% high and 3% (34 cases); dielectric constant κ 3% low and 37% (76 cases); Tauc gap 13% low and 23% (31 cases, and 1 with no value). Over amorphous materials of all sorts, they were 1% high and 2% for 50 bond lengths, and 1% high and 13% for 53 coordination numbers. No formation energy or thermal conductivity was compared.", "properties": {"density": {"bar": "met", "least_change_taken_as_resolved": "12%"}, "Young's modulus": {"bar": "missed, with an error in a change of 21% (23% among films), against a bar of 11% and 64% for predicting no change", "least_change_taken_as_resolved": "26%"}, "refractive index": {"bar": "missed, with an error in a change of 4.1% among films, against a bar of 3.5% and 19% for predicting no change", "least_change_taken_as_resolved": "7%"}, "dielectric constant κ": {"bar": "missed, with an error in a change of 37% (45% among films), against a bar of 15% and 90% for predicting no change", "least_change_taken_as_resolved": "57%"}, "Tauc gap": {"bar": "missed, with an error in a change of 23%, against a bar of 9% and 39% for predicting no change", "least_change_taken_as_resolved": "26%"}, "mean bond length": {"bar": "missed, with an error in a change of 2.7% among films, against a bar of 2% and 22% for predicting no change", "least_change_taken_as_resolved": "4%"}, "mean coordination number": {"bar": "missed, with an error in a change of 13% (15% among films), against a bar of 10% and 69% for predicting no change", "least_change_taken_as_resolved": "17%"}}}, "atoms_in_the_cell": {"Hf": 12, "O": 69, "Ta": 18}, "density_g_per_cm3": 8.86, "youngs_modulus_gpa": 134.427, "mean_coordination": 6.2, "mean_bond_length_angstrom": 2.036, "formation_energy_ev_per_atom": -3.308, "static_dielectric_constant": 23.531, "refractive_index": 2.174, "tauc_gap_ev": 4.519, "bulk_modulus_gpa": 99.951, "shear_modulus_gpa": 52.682, "electronic_dielectric_constant": 4.548, "hse06_gap_between_levels_at_gamma_ev": 4.636, "failures": [], "structure_from_the_learned_potential": {"cubic_cell_side_angstrom": 10.737, "positions_angstrom": {"Hf": [[1.491, 2.836, 3.515], [5.049, 9.969, 8.253], [9.213, 6.42, 7.652], [10.273, 5.845, 0.1], [0.014, 9.619, 10.544], [4.784, 8.218, 0.865], [3.613, 1.69, 6.008], [2.221, 10.553, 2.712], [1.084, 4.378, 8.198], [6.084, 3.66, 6.282], [2.949, 5.351, 5.736], [9.969, 0.393, 4.129]], "O": [[5.867, 1.868, 5.328], [6.143, 4.845, 1.876], [3.935, 7.286, 5.981], [7.654, 8.852, 1.813], [9.975, 1.751, 0.428], [2.57, 1.505, 1.248], [0.921, 0.648, 9.721], [0.908, 9.748, 4.337], [1.541, 4.753, 4.282], [8.436, 5.517, 9.473], [9.34, 9.05, 3.813], [9.576, 7.819, 0.152], [3.93, 10.076, 1.377], [4.016, 5.821, 3.874], [9.864, 0.156, 6.335], [4.843, 5.222, 6.892], [8.385, 8.138, 8.498], [3.171, 7.49, 2.221], [2.807, 1.435, 4.134], [1.923, 6.226, 7.247], [3.336, 8.793, 8.171], [3.062, 4.209, 2.302], [0.725, 3.465, 1.775], [0.098, 6.188, 8.906], [4.539, 0.076, 6.612], [9.173, 4.305, 4.405], [8.734, 5.161, 1.333], [5.818, 8.062, 7.971], [4.315, 0.572, 9.61], [5.63, 4.793, 9.439], [1.273, 8.3, 9.79], [0.111, 6.722, 3.057], [2.861, 5.188, 9.184], [7.907, 6.679, 3.568], [8.651, 10.36, 10.646], [4.764, 2.721, 7.638], [7.77, 2.823, 2.486], [6.658, 6.933, 0.269], [3.808, 7.21, 10.271], [8.568, 0.582, 2.601], [0.551, 1.098, 2.835], [0.976, 9.63, 1.485], [10.228, 9.851, 8.428], [7.878, 3.173, 6.929], [5.954, 7.82, 4.954], [4.112, 3.596, 4.956], [3.522, 9.604, 3.994], [2.02, 0.722, 6.91], [0.177, 2.254, 4.998], [2.379, 3.628, 6.801], [5.969, 9.288, 10.287], [2.261, 2.806, 9.405], [7.564, 3.105, 10.682], [0.188, 3.973, 10.066], [8.424, 1.708, 4.848], [4.509, 2.962, 0.08], [5.558, 7.996, 2.732], [10.198, 4.771, 6.82], [6.349, 0.861, 0.973], [1.32, 5.994, 0.949], [10.558, 2.488, 7.685], [5.178, 2.231, 2.8], [7.422, 5.889, 6.714], [2.043, 7.268, 4.455], [6.455, 4.38, 4.345], [7.094, 10.612, 7.963], [10.159, 7.523, 6.131], [7.853, 8.977, 5.752], [6.512, 10.345, 3.819]], "Ta": [[7.368, 8.566, 3.726], [8.176, 1.548, 0.937], [0.996, 2.43, 0.228], [7.952, 4.862, 3.086], [2.524, 7.321, 8.886], [6.843, 1.433, 3.742], [4.487, 1.08, 0.61], [0.456, 0.716, 7.807], [8.513, 9.688, 7.31], [7.047, 4.983, 10.636], [1.981, 6.022, 2.696], [4.085, 7.889, 4.088], [5.797, 6.902, 6.621], [7.757, 8.618, 10.736], [4.776, 4.077, 3.085], [9.495, 3.183, 5.96], [0.16, 7.988, 4.47], [4.022, 3.688, 9.146]]}}, "structure_relaxed_by_dft": {"cubic_cell_side_angstrom": 10.681, "positions_angstrom": {"Hf": [[1.542, 2.811, 3.458], [4.998, 9.87, 8.231], [9.164, 6.383, 7.623], [10.219, 5.859, 0.148], [10.666, 9.653, 10.538], [4.725, 8.204, 0.887], [3.716, 1.559, 5.934], [2.239, 10.477, 2.724], [1.037, 4.382, 8.199], [6.122, 3.607, 6.274], [2.926, 5.294, 5.729], [9.932, 0.392, 4.092]], "O": [[5.87, 1.865, 5.243], [6.105, 4.814, 1.842], [3.911, 7.176, 5.992], [7.604, 8.787, 1.786], [9.973, 1.66, 0.426], [2.552, 1.563, 1.283], [0.995, 0.658, 9.671], [0.912, 9.703, 4.345], [1.533, 4.707, 4.283], [8.402, 5.509, 9.427], [9.294, 9.011, 3.761], [9.525, 7.82, 0.141], [3.89, 10.058, 1.396], [3.969, 5.781, 3.856], [9.833, 0.221, 6.306], [4.796, 5.107, 6.92], [8.328, 8.101, 8.435], [3.141, 7.476, 2.233], [2.826, 1.375, 4.093], [1.855, 6.191, 7.184], [3.264, 8.739, 8.057], [3.032, 4.192, 2.261], [0.665, 3.503, 1.792], [0.116, 6.222, 8.889], [4.63, 10.628, 6.5], [9.122, 4.269, 4.42], [8.674, 5.156, 1.331], [5.773, 7.955, 8.015], [4.208, 0.515, 9.544], [5.603, 4.749, 9.344], [1.243, 8.369, 9.758], [0.091, 6.666, 3.026], [2.814, 5.232, 9.165], [7.878, 6.646, 3.574], [8.544, 10.342, 10.564], [4.826, 2.598, 7.54], [7.738, 2.821, 2.452], [6.587, 6.896, 0.232], [3.742, 7.254, 10.212], [8.529, 0.577, 2.552], [0.564, 1.101, 2.809], [0.938, 9.565, 1.536], [10.163, 9.849, 8.408], [7.881, 3.068, 6.951], [5.932, 7.757, 4.987], [4.045, 3.539, 4.911], [3.518, 9.547, 4.033], [2.095, 0.715, 6.859], [0.242, 2.246, 4.972], [2.532, 3.643, 6.98], [5.899, 9.262, 10.244], [2.219, 2.84, 9.38], [7.557, 3.073, 10.581], [0.127, 3.985, 10.04], [8.4, 1.707, 4.785], [4.458, 2.935, 10.593], [5.531, 7.927, 2.746], [10.144, 4.745, 6.799], [6.297, 0.868, 0.97], [1.355, 6.002, 0.909], [10.574, 2.489, 7.655], [5.121, 2.217, 2.726], [7.374, 5.785, 6.703], [2.018, 7.23, 4.445], [6.395, 4.379, 4.327], [7.045, 10.561, 7.97], [10.067, 7.54, 6.12], [7.803, 9.023, 5.687], [6.449, 10.29, 3.731]], "Ta": [[7.316, 8.52, 3.718], [8.132, 1.491, 0.859], [0.999, 2.452, 0.242], [7.919, 4.824, 3.085], [2.423, 7.305, 8.844], [6.817, 1.425, 3.639], [4.438, 1.132, 0.57], [0.528, 0.709, 7.772], [8.474, 9.679, 7.277], [6.993, 4.94, 10.572], [1.958, 5.986, 2.684], [4.069, 7.827, 4.108], [5.75, 6.812, 6.648], [7.685, 8.547, 10.65], [4.743, 4.057, 3.079], [9.48, 3.108, 5.946], [0.145, 7.95, 4.446], [3.951, 3.722, 8.9]]}}, "run_times": ["melt and quench on the learned potential PET-MAD-S 1.6 (with VASP's single points, to correct its pressure), 6 runs (99 atoms): 3,918 to 11,930 s each on 4 vCPUs (AMD EPYC, Intel Xeon).", "r²SCAN+rVV10 relaxation in VASP, 6 runs (99 atoms): 407 to 1,734 s each on 16 vCPUs (AMD EPYC, Intel Xeon).", "r²SCAN response to a field in VASP, 4 runs (99 atoms): 986 to 2,959 s each on 16 vCPUs (AMD EPYC, Intel Xeon).", "r²SCAN+rVV10 force constants in VASP, 4 runs (99 atoms): 573 to 1,323 s each on 16 vCPUs (AMD EPYC, Intel Xeon).", "r²SCAN+rVV10 elastic constants in VASP, 5 runs (99 atoms): 855 to 2,000 s each on 16 vCPUs (AMD EPYC, Intel Xeon).", "HSE06 levels in VASP, 4 runs (99 atoms): 270 to 318 s each on 16 vCPUs (AMD EPYC).", "r²SCAN optical spectrum in VASP, 4 runs (99 atoms): 455 to 3,308 s each on 16 vCPUs (AMD EPYC, Intel Xeon).", "r²SCAN+rVV10 elastic constants in VASP, with no result: 1,733 s on 16 vCPUs (AMD EPYC)."]}